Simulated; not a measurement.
{"formula": "IrSn2", "space_group": "Fm-3m", "property": "formation and cohesive energy", "units": {"formation energy": "eV per atom", "cohesive energy": "eV per atom"}, "notes": ["The measured volume is a single paper's, mostly at room temperature, and other papers' can differ from it by 1 or 2%.", "These energies are for 0 K, without zero-point motion, and without spin–orbit coupling unless their method names it.", "The starting structure is a measured one from the Crystallography Open Database, with 3 atoms in the primitive cell.", "A method without structure_from relaxed the crystal itself. Its time sums all of its runs on this crystal, with any search of magnetic orders. A method with structure_from starts from that ground state, whose runs its time leaves out, and so does one with relaxed_again_from, which then relaxes the crystal by its own method. Runs on elements and free atoms, which many crystals share, are mostly left out too. Machines differ, so like runs' times can differ severalfold. K-points are counted before symmetry."], "notes_on_several_methods": [{"methods": ["r²SCAN", "r²SCAN+D3", "r²SCAN+D4", "r²SCAN, corrected for spin–orbit coupling"], "note": "r²SCAN puts grey tin, the reference for Sn, too far below white tin, so a metal's formation energy can be about 0.1 eV too high for each Sn atom."}], "calculated": {"learned potentials": [{"method": "MACE-MPA-0 (a learned potential that was trained on PBE), at its own relaxed structure and not DFT's", "program": "UPET 0.3.1; MACE 0.3.16; ASE 3.30", "values": {"formation energy": -0.294}, "vCPU_hours": 0.27, "longest_run": "The learned potentials MACE-MPA-0, PET-MAD, PET-OMat and PET-OMATPES, relaxation in each (12 atoms): 24 s on 4 vCPUs (Intel Xeon)", "time_is_shared_with": ["PET-MAD", "PET-OMATPES", "PET-OMat"]}, {"method": "PET-MAD (a learned potential that was trained on r²SCAN), at its own relaxed structure and not DFT's", "program": "UPET 0.3.1; MACE 0.3.16; ASE 3.30", "values": {"formation energy": -0.289}, "vCPU_hours": 0.27, "longest_run": "The learned potentials MACE-MPA-0, PET-MAD, PET-OMat and PET-OMATPES, relaxation in each (12 atoms): 24 s on 4 vCPUs (Intel Xeon)", "time_is_shared_with": ["PET-OMATPES", "PET-OMat", "MACE-MPA-0"]}, {"method": "PET-OMat (a learned potential that was trained on PBE), at its own relaxed structure and not DFT's", "program": "UPET 0.3.1; MACE 0.3.16; ASE 3.30", "values": {"formation energy": -0.293}, "vCPU_hours": 0.27, "longest_run": "The learned potentials MACE-MPA-0, PET-MAD, PET-OMat and PET-OMATPES, relaxation in each (12 atoms): 24 s on 4 vCPUs (Intel Xeon)", "time_is_shared_with": ["PET-MAD", "PET-OMATPES", "MACE-MPA-0"]}, {"method": "PET-OMATPES (a learned potential that was trained on r²SCAN), at its own relaxed structure and not DFT's", "program": "UPET 0.3.1; MACE 0.3.16; ASE 3.30", "values": {"formation energy": -0.31}, "vCPU_hours": 0.27, "longest_run": "The learned potentials MACE-MPA-0, PET-MAD, PET-OMat and PET-OMATPES, relaxation in each (12 atoms): 24 s on 4 vCPUs (Intel Xeon)", "time_is_shared_with": ["PET-MAD", "PET-OMat", "MACE-MPA-0"]}], "the local density approximation": [{"method": "LDA", "program": "our DFT code", "notes": ["Its PAW files were made for PBE, and in tests two programs' LDA formation energies typically differed by 0.01 eV per atom, and by 0.02 in oxides."], "values": {"formation energy": -0.298}, "volume_above_measured_percent": -1.7, "vCPU_hours": 0.046, "longest_run": "Our DFT code, LDA single point (3 atoms, 8×8×8 k-mesh, spin-polarised, light settings): 10 s on 4 vCPUs (Intel Xeon)"}], "GGAs": [{"method": "AM05", "program": "VASP 6.6.1", "values": {"formation energy": -0.293}, "volume_above_measured_percent": -0.1}, {"method": "BLYP", "program": "our DFT code", "values": {"formation energy": -0.168}, "volume_above_measured_percent": 11.7, "vCPU_hours": 0.051, "longest_run": "Our DFT code, BLYP relaxation (3 atoms, 14×14×14 k-mesh, 4 steps): 20 s on 4 vCPUs (Intel Xeon)"}, {"method": "PBE", "program": "VASP 6.6.1", "values": {"formation energy": -0.272}, "volume_above_measured_percent": 4.6}, {"method": "PBE", "program": "our DFT code", "values": {"formation energy": -0.269}, "volume_above_measured_percent": 4.6, "vCPU_hours": 0.037, "longest_run": "Our DFT code, PBE relaxation (3 atoms, 15×15×15 k-mesh, 4 steps): 8 s on 4 vCPUs (Intel Xeon)"}, {"method": "PBEsol", "program": "our DFT code", "values": {"formation energy": -0.293}, "volume_above_measured_percent": 0.4, "vCPU_hours": 0.048, "longest_run": "Our DFT code, PBEsol relaxation (3 atoms, 15×15×15 k-mesh, 4 steps): 19 s on 4 vCPUs (Intel Xeon)"}, {"method": "PBEsol", "program": "VASP 6.6.1", "values": {"formation energy": -0.29}, "volume_above_measured_percent": 0.4}, {"method": "revPBE", "program": "our DFT code", "values": {"formation energy": -0.252}, "volume_above_measured_percent": 6.1, "vCPU_hours": 0.044, "longest_run": "Our DFT code, revPBE single point (3 atoms, 8×8×8 k-mesh, spin-polarised, light settings): 10 s on 4 vCPUs (Intel Xeon)"}, {"method": "RPBE", "program": "our DFT code", "values": {"formation energy": -0.245}, "volume_above_measured_percent": 6.7, "vCPU_hours": 0.038, "longest_run": "Our DFT code, RPBE relaxation (3 atoms, 15×15×15 k-mesh, 4 steps): 8 s on 4 vCPUs (Intel Xeon)"}], "GGAs with dispersion forces": [{"method": "BEEF-vdW", "program": "VASP 6.6.1", "values": {"formation energy": -0.231}, "volume_above_measured_percent": 6.4}, {"method": "optB86b-vdW", "program": "VASP 6.6.1", "values": {"formation energy": -0.259}, "volume_above_measured_percent": 2.6}, {"method": "optB88-vdW", "program": "VASP 6.6.1", "values": {"formation energy": -0.253}, "volume_above_measured_percent": 5.0}, {"method": "PBE+D3", "program": "our DFT code", "values": {"formation energy": -0.281}, "volume_above_measured_percent": 1.3, "vCPU_hours": 0.033, "longest_run": "Our DFT code, PBE+D3 relaxation (3 atoms, 15×15×15 k-mesh, 4 steps): 6 s on 4 vCPUs (Intel Xeon)"}, {"method": "rev-vdW-DF2", "program": "VASP 6.6.1", "values": {"formation energy": -0.257}, "volume_above_measured_percent": 3.1}, {"method": "revPBE+D3", "program": "our DFT code", "values": {"formation energy": -0.269}, "volume_above_measured_percent": -0.1, "vCPU_hours": 0.04, "longest_run": "Our DFT code, revPBE+D3 single point (3 atoms, 8×8×8 k-mesh, light settings): 7 s on 4 vCPUs (Intel Xeon)"}, {"method": "rVV10", "program": "VASP 6.6.1", "values": {"formation energy": -0.228}, "volume_above_measured_percent": 8.2}, {"method": "vdW-DF-cx", "program": "VASP 6.6.1", "values": {"formation energy": -0.256}, "volume_above_measured_percent": 1.0}, {"method": "vdW-DF2", "program": "VASP 6.6.1", "values": {"formation energy": -0.136}, "volume_above_measured_percent": 16.6}, {"method": "vdW-DF3-opt2", "program": "VASP 6.6.1", "values": {"formation energy": -0.25}, "volume_above_measured_percent": 2.7}, {"method": "BEEF-vdW, with its ensemble's spread", "program": "VASP 6.6.1", "relaxed_again_from": "r²SCAN", "uncertainty_of_the_calculation": {"formation energy": 0.09}, "values": {"formation energy": -0.231}}], "meta-GGAs": [{"method": "LAK", "program": "VASP 6.6.1", "values": {"formation energy": -0.232}, "volume_above_measured_percent": 4.8}, {"method": "MS2", "program": "VASP 6.6.1", "values": {"formation energy": -0.32}, "volume_above_measured_percent": -0.4}, {"method": "OFR2", "program": "VASP 6.6.1", "notes": ["In our tests this functional took one or more elements, which it isn't run on, to energies that seem too low by over 0.1 eV per atom. A compound could do the same."], "values": {"formation energy": -0.299}, "volume_above_measured_percent": 0.3}, {"method": "r²SCAN", "program": "our DFT code", "values": {"formation energy": -0.298, "cohesive energy": 4.85}, "volume_above_measured_percent": 1.4, "vCPU_hours": 0.071, "longest_run": "Our DFT code, r²SCAN relaxation (3 atoms, 15×15×15 k-mesh, 5 steps): 20 s on 4 vCPUs (Intel Xeon)"}, {"method": "r²SCAN", "program": "VASP 6.6.1", "values": {"formation energy": -0.295, "cohesive energy": 4.81}, "volume_above_measured_percent": 1.4}, {"method": "r²SCAN", "program": "ABINIT 10.8.3", "values": {"formation energy": -0.301}, "volume_above_measured_percent": 1.4}, {"method": "r²SCAN+D3", "program": "our DFT code", "values": {"formation energy": -0.32}, "volume_above_measured_percent": 0.0, "vCPU_hours": 0.07, "longest_run": "Our DFT code, r²SCAN+D3 relaxation (3 atoms, 15×15×15 k-mesh, 5 steps): 24 s on 4 vCPUs (Intel Xeon)"}, {"method": "r²SCAN+D4", "program": "our DFT code", "values": {"formation energy": -0.312}, "volume_above_measured_percent": 0.4, "vCPU_hours": 0.061, "longest_run": "Our DFT code, r²SCAN+D4 relaxation (3 atoms, 15×15×15 k-mesh, 5 steps): 26 s on 4 vCPUs (Intel Xeon)"}, {"method": "r²SCAN+rVV10", "program": "our DFT code", "values": {"formation energy": -0.315, "cohesive energy": 5.16}, "volume_above_measured_percent": 0.2, "vCPU_hours": 0.05, "longest_run": "Our DFT code, r²SCAN+rVV10 relaxation (3 atoms, 15×15×15 k-mesh, 5 steps): 10 s on 4 vCPUs (Intel Xeon)"}, {"method": "SCAN", "program": "VASP 6.6.1", "values": {"formation energy": -0.351}, "volume_above_measured_percent": -0.9}, {"method": "r²SCAN+rVV10, corrected for spin–orbit coupling", "program": "our DFT code", "structure_from": "r²SCAN+rVV10", "spin_orbit_shift_from": {"formation energy": "r²SCAN+rVV10+SOC in our DFT code", "cohesive energy": "r²SCAN+rVV10+SOC in our DFT code"}, "values": {"formation energy": -0.302}, "vCPU_hours": 0.067, "longest_run": "Our DFT code, r²SCAN+rVV10+SOC single point with density of states (3 atoms, 13×13×13 k-mesh): 15 s on 16 vCPUs (AMD EPYC)"}, {"method": "r²SCAN, corrected for spin–orbit coupling", "program": "our DFT code", "structure_from": "r²SCAN", "spin_orbit_shift_from": {"formation energy": "r²SCAN+SOC in our DFT code", "cohesive energy": "r²SCAN+SOC in our DFT code"}, "values": {"formation energy": -0.284}, "vCPU_hours": 0.022, "longest_run": "Our DFT code, r²SCAN+SOC single point with density of states (3 atoms, 13×13×13 k-mesh): 5 s on 16 vCPUs (AMD EPYC)"}], "hybrid functionals": [{"method": "B3LYP", "program": "our DFT code", "values": {"formation energy": -0.257}, "volume_above_measured_percent": 5.3, "vCPU_hours": 0.63, "longest_run": "Our DFT code, B3LYP relaxation (3 atoms, 7×7×7 k-mesh, 5 steps): 56 s on 16 vCPUs (AMD EPYC)"}, {"method": "HSE06", "program": "our DFT code", "values": {"formation energy": -0.378}, "volume_above_measured_percent": 0.2, "vCPU_hours": 0.52, "longest_run": "Our DFT code, HSE06 single point (3 atoms, 7×7×7 k-mesh, spin-polarised): 29 s on 16 vCPUs (AMD EPYC)"}, {"method": "HSE06", "program": "VASP 6.6.1", "values": {"formation energy": -0.385}, "volume_above_measured_percent": -0.6}, {"method": "HSE06+D3", "program": "our DFT code", "values": {"formation energy": -0.447}, "volume_above_measured_percent": -3.5, "vCPU_hours": 0.53, "longest_run": "Our DFT code, HSE06+D3 relaxation (3 atoms, 7×7×7 k-mesh, 5 steps): 59 s on 16 vCPUs (AMD EPYC)"}, {"method": "HSEsol", "program": "our DFT code", "values": {"formation energy": -0.4}, "volume_above_measured_percent": -2.1, "vCPU_hours": 0.64, "longest_run": "Our DFT code, HSEsol relaxation (3 atoms, 7×7×7 k-mesh, 5 steps): 52 s on 16 vCPUs (AMD EPYC)"}, {"method": "PBE0", "program": "our DFT code", "values": {"formation energy": -0.384}, "volume_above_measured_percent": 0.1, "vCPU_hours": 0.49, "longest_run": "Our DFT code, PBE0 relaxation (3 atoms, 7×7×7 k-mesh, 4 steps): 40 s on 16 vCPUs (AMD EPYC)"}, {"method": "r²SCAN0", "program": "our DFT code", "values": {"formation energy": -0.408}, "volume_above_measured_percent": -1.4, "vCPU_hours": 0.78, "longest_run": "Our DFT code, r²SCAN0 single point (3 atoms, 7×7×7 k-mesh, spin-polarised): 76 s on 16 vCPUs (Intel Xeon)"}, {"method": "r²SCANh", "program": "our DFT code", "values": {"formation energy": -0.343}, "volume_above_measured_percent": 0.1, "vCPU_hours": 0.49, "longest_run": "Our DFT code, r²SCANh relaxation (3 atoms, 7×7×7 k-mesh, 6 steps): 44 s on 16 vCPUs (AMD EPYC)"}, {"method": "HSE06, corrected for spin–orbit coupling", "program": "our DFT code", "structure_from": "HSE06", "spin_orbit_shift_from": {"formation energy": "r²SCAN+SOC in our DFT code"}, "values": {"formation energy": -0.364}, "vCPU_hours": 0.022, "longest_run": "Our DFT code, r²SCAN+SOC single point with density of states (3 atoms, 13×13×13 k-mesh): 5 s on 16 vCPUs (AMD EPYC)"}], "the RPA": [{"method": "RPA", "program": "VASP 6.6.1", "structure_from": "r²SCAN", "qualified_as": {"formation energy": "from white Sn"}, "uncertainty_of_the_calculation": {"formation energy": 0.03, "cohesive energy": 0.11}, "notes": ["The RPA's orbitals, r²SCAN's and not PBEsol's, were chosen here partly because they matched measured energies and volumes slightly better, in tests that may have included this crystal."], "values": {"formation energy": -0.36, "cohesive energy": 4.96}}]}, "without_a_value": [{"methods": ["revTPSS in VASP"], "why": "Our set-up doesn't run it."}, {"methods": ["r²SCAN-L in VASP"], "why": "Our set-up doesn't run it."}, {"methods": ["AFQMC on cohesion, on r²SCAN in our DFT code"], "why": "Our set-up doesn't run it: As it's set up here, AFQMC walks closed shells at one k-point, so it takes only an insulator without moments, and this crystal isn't one."}, {"methods": ["diffusion Monte Carlo on cohesion, on r²SCAN in our DFT code"], "why": "Our set-up doesn't run it: As it's set up here, diffusion Monte Carlo takes only an insulator without moments, and this crystal isn't one."}]}